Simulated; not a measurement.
{"formula": "BaPtAgBi2", "space_group": "P4/nmm", "property": "relaxed structure and formation energy", "method": {"name": "r²SCAN+rVV10", "program": "dft"}, "notes": ["A learned potential took the relaxation's first steps, and DFT finished it. No distortion of lower symmetry was looked for, except any that an order of spins or orbitals brings, so the crystal may be unstable against one.", "The values with spin–orbit coupling rest on a further run, with no atom moved. All the others leave it out. In our tests on four compounds of Pb, formation energies lay 0.12 eV per atom below measured enthalpies on average without the coupling, and 0.03 below with it.", "The hull is built from a list of measured and predicted phases of these elements, in the same method. Most of those were relaxed by a learned potential and then loosely by DFT, which in a few left the potential's cell as it was.", "In our tests the cohesive energies of 22 transition metals missed by 0.4 eV per atom on average, and a compound carries its elements' errors in proportion.", "Without spin–orbit coupling, which lowers free atoms of Tl, Pb, Bi and Po, the cohesive energy is too high.", "The states at the Fermi level are averaged over about 0.1 eV.", "A label such as Bi1 counts that element's sites, in the structure's order.", "The formation energy is relative to bcc Ba, fcc Pt, fcc Ag and rhombohedral Bi."], "values": {"formation_energy_eV_per_atom": -0.623, "energy_above_hull_meV_per_atom": 0, "cohesive_energy_eV_per_atom": 3.95, "band_gap_eV": 0.0, "states_at_fermi_level_per_eV_per_atom": 0.27, "unenhanced_sommerfeld_coefficient_mJ_per_K2_per_mol_of_atoms": 0.64, "density_g_per_cm3": 10.45, "volume_Å3_per_atom": 27.26, "magnetic_order": "none", "formation_energy_with_spin_orbit_eV_per_atom": -0.58, "band_gap_with_spin_orbit_eV": 0.0, "states_at_fermi_level_with_spin_orbit_per_eV_per_atom": 0.25, "dimensions_of_bonding": 3, "is_polar": false, "nearest_neighbours_Å": {"Pt–Bi": 2.73, "Ag–Bi": 2.93, "Ba–Bi": 3.69}, "neighbours": {"Ba": "8 Bi (4 at 3.69 and 4 at 3.73 Å), 4 Ag at 3.76 Å and 4 Pt at 3.78 Å [1 more Bi at 4.43 Å]", "Pt": "5 Bi (1 at 2.73 and 4 at 2.79 Å) and 4 Ba at 3.78 Å", "Ag": "4 Bi at 2.93 Å, 4 Ag at 3.48 Å and 4 Ba at 3.76 Å", "Bi1": "4 Pt at 2.79 Å, 4 Bi at 3.48 Å and 4 Ba at 3.73 Å", "Bi2": "1 Pt at 2.73 Å, 4 Ag at 2.93 Å and 4 Ba at 3.69 Å [1 more Ba at 4.43 Å]"}, "lowest_mixture_of_other_formulas": [{"formula": "BaPtBi2", "space_group": "Cmcm", "share_of_atoms": 0.8, "formation_energy_eV_per_atom": -0.758, "structure_is_by_analogy": true}, {"formula": "Ag", "share_of_atoms": 0.2}], "energy_above_that_mixture_meV_per_atom": -17}, "structure": {"origin_choice": 2, "cell": {"a": 4.915, "c": 11.289}, "sites": [["Ba", "2c", 0.25, 0.25, 0.2516], ["Pt", "2c", 0.25, 0.25, 0.617], ["Ag", "2a", 0.75, 0.25, 0], ["Bi", "2b", 0.75, 0.25, 0.5], ["Bi", "2c", 0.25, 0.25, 0.8592]], "relaxed_in": "r²SCAN+rVV10", "before_relaxation": {"source": "a calculated one from the Open Quantum Materials Database", "space_group": "P2_1/m", "cell": {"a": 5.016, "b": 4.972, "c": 11.404, "beta": 90.99}, "sites": [["Ba", "2e", 0.2393, 0.25, 0.252], ["Pt", "2e", 0.2531, 0.25, 0.6178], ["Ag", "2e", 0.7902, 0.25, 0.0001], ["Bi", "2e", 0.2799, 0.25, 0.8598], ["Bi", "2e", 0.7493, 0.25, 0.5006]]}}, "notes_on_the_results": {"notes": ["The crystal's relaxation began in space group P2_1/m with 10 atoms in the primitive cell, and ended within 0.03 Å of the higher symmetry of space group P4/nmm.", "Another structure of this formula, one from OQMD in space group P2_1/m, lies 1 meV per atom above the crystal, which counts as a tie, and has nearly the same volume.", "No lower state came from starting with parallel or opposed spins."], "on_the_method": {"known_error": "On compounds with a large volume per atom in our tests, it missed measured formation enthalpies by 0.06 eV per atom and volumes by 1.7% on average. Its competing phases and elements may have used any of our builds. Put on one zero, their energies agreed within 0.13 meV per atom in nine of ten, but about one magnetic run in fifty ended in another state."}}, "run_times": {"relaxation_and_ground_state": ["The learned potential PET-MAD, first guess at the structure, which DFT may not use (10 atoms): 17 s on 4 vCPUs (AMD EPYC).", "r²SCAN+rVV10 single point, 5 runs (10 atoms): from 11 s (32 k-points, spin-polarised) to 16 s (120 k-points, light settings) on 4 vCPUs (AMD EPYC), summing to 71 s.", "r²SCAN+rVV10 single point, 8 runs (spin-polarised, light settings): from 9 s (10 atoms, 120 k-points) to 31 s (20 atoms, 64 k-points) on 16 vCPUs (AMD EPYC), summing to 2.3 min.", "r²SCAN+rVV10 relaxation, 3 runs (10 atoms): from 19 s (144 k-points, 7 steps) to 40 s (294 k-points, 8 steps) on 16 vCPUs (AMD EPYC), summing to 85 s.", "r²SCAN+rVV10 single point with band energies (10 atoms, 168 k-points, bands at 252 k-points): 18 s on 16 vCPUs (AMD EPYC).", "r²SCAN+rVV10 single point with density of states (10 atoms, 72 k-points, 576-point k-mesh for the density of states): 21 s on 16 vCPUs (AMD EPYC).", "r²SCAN+rVV10+SOC single point with density of states (10 atoms, 72 k-points, 576-point k-mesh for the density of states): 68 s on 16 vCPUs (AMD EPYC).", "Together these used 94 vCPU-minutes."]}}